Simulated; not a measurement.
{"formula": "Ni3Mn3S8", "space_group": "R-3m", "property": "electric field gradients and quadrupole couplings", "method": {"name": "r²SCAN", "program": "our DFT code", "known_error": "In our tests on 74 crystals, none a known magnet or with a U, 83 quadrupole couplings lay typically 10% from the measured ones, but small ones can be far off, and in four salts with nearly degenerate d orbitals Fe's Mössbauer splittings were mostly 1.6 to 3 times too large."}, "notes": ["The gradients are for atoms at rest. Vzz is the tensor's principal value of largest size. A coupling is the size of eQVzz/h, for the isotope's tabulated quadrupole moment Q (Stone, IAEA, INDC(NDS)-0833, 2021). A site's number counts its element's sites in the structure's order.", "The gradients are those of the magnetic state, whose order, uneven filling of the orbitals or slight distortion can give a site a gradient or an asymmetry that the structure's symmetry forbids. Where it makes a site's atoms differ, the largest is given. An NQR line leaves out the hyperfine field of that order, which would split it.", "The remaining notes are on the crystal's structure and ground state.", "Without a U, r²SCAN can turn an insulating sulfide or selenide with moments into a metal, as r²SCAN did GaV₄S₈ in our tests, though most such metals had no gap in HSE06 either.", "r²SCAN can give a metal moments that are too large, or that the real one lacks, and can choose the wrong order."], "caution": "Some of these results are doubtful; see the notes after them.", "values": {"sites": {"Ni1": {"Vzz_1e21_V_per_m2": -1.56, "asymmetry": 0.0, "isotope": "61Ni", "quadrupole_coupling_size_MHz": 6.11, "highest_NQR_line_MHz": 3.06}, "Ni2": {"Vzz_1e21_V_per_m2": -0.18, "asymmetry": 0.0, "isotope": "61Ni", "quadrupole_coupling_size_MHz": 0.722, "highest_NQR_line_MHz": 0.361}, "Mn": {"Vzz_1e21_V_per_m2": -0.52, "asymmetry": 0.94, "Vzz_axis": "at 43° to its shortest bond (to S)", "isotope": "55Mn", "quadrupole_coupling_size_MHz": 4.13, "highest_NQR_line_MHz": 1.1}, "S1": {"Vzz_1e21_V_per_m2": 1.16, "asymmetry": 0.0, "isotope": "33S", "quadrupole_coupling_size_MHz": 1.95, "highest_NQR_line_MHz": 0.973}, "S2": {"Vzz_1e21_V_per_m2": 1.43, "asymmetry": 0.64, "isotope": "33S", "quadrupole_coupling_size_MHz": 2.39, "highest_NQR_line_MHz": 1.27}}}, "structure": {"cell": {"a": 6.821, "c": 16.761}, "sites": [["Ni", "3a", 0, 0, 0], ["Ni", "6c", 0, 0, 0.3759], ["Mn", "9d", 0.5, 0, 0.5], ["S", "6c", 0, 0, 0.2458], ["S", "18h", 0.1582, 0.8418, 0.084]], "relaxed_in": "r²SCAN", "starting_structure": "a calculated one from the Alexandria database"}, "ground_state": {"method": "r²SCAN", "program": "our DFT code", "energy_above_hull_meV_per_atom": 20, "magnetic_order": "ferrimagnetic"}, "notes_on_the_results": {"notes": ["At Mn, a coarser mesh of k-points changes the gradient by 5%.", "By Löwdin's projections, Mn's d orbitals hold 5.42 electrons, and dxy + dx²−y² − (dxz + dyz)/2 − dz² is 0.00, with z along the axis of Vzz. These counts move charge from anions to cations, so they compare only between sites with like neighbours, and to about 0.03 electron. A positive imbalance makes Vzz more positive, but uneven p orbitals, which aren't counted, often outweigh it.", "The gradient at Ni1 and Ni2 is less sure than the known error says. In our repeats of gradients over 0.3 × 10²¹ V/m² that passed our other checks, our DFT code's and VASP's sizes differed by over a quarter at 17 of 48 sites of Ni and 12 of 44 of Ir, against 4% of all others.", "At Ni1, Ni2, S1 and S2, a coarser mesh of k-points may change the gradient by up to a quarter, or by 0.04 × 10²¹ V/m² where it is small.", "Where the asymmetry is near 1, Vzz's sign and axis say little."]}, "run_times": {"this_property": ["Our DFT code, r²SCAN single point with electric field gradients, 2 runs (14 atoms, spin-polarised): 46 s (432 k-points) and 64 s (1,024 k-points) on 16 vCPUs (AMD EPYC).", "Our DFT code, r²SCAN single point (14 atoms, 432 k-points, spin-polarised): 41 s on 16 vCPUs (AMD EPYC).", "Together these used 40 vCPU-minutes."]}}